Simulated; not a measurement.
{"formula": "C9H4FeN2O4", "space_group": "P2_1/c", "property": "relaxed structure and formation energy", "method": {"name": "r²SCAN+rVV10", "program": "dft", "known_error": "On molecular and organic crystals with hydrogen in our tests, none with a Hubbard U, it put 14 formation energies 0.1 eV per atom below their measured enthalpies, and made volumes 5% too small, on average. Its competing phases and elements may have used any of our builds. Put on one zero, their energies agreed within 0.13 meV per atom in nine of ten, but about one magnetic run in fifty ended in another state."}, "notes": ["The hull is built from a list of measured and predicted phases of these elements, in the same method. Most of those were relaxed by a learned potential and then loosely by DFT, which in a few left the potential's cell as it was.", "In our tests the cohesive energies of 22 transition metals missed by 0.4 eV per atom on average, and a compound carries its elements' errors in proportion.", "The formation energy leaves out zero-point energy, which matters with so much hydrogen, and in our tests those of compounds rich in N–H bonds lay 0.06 to 0.19 eV per atom below their measured enthalpies.", "An organic compound can lie far above the hull and still keep, since its bonds change only over high barriers.", "The groups are judged by their atoms' distances, and leave out bonds to metals.", "A label such as C1 counts that element's sites, in the structure's order.", "The formation energy is relative to ferromagnetic bcc Fe, graphite, O₂ molecules, N₂ molecules and H₂ molecules.", "Our list of phases has no other structure of this formula, so none was compared.", "Without a U, the gap in r²SCAN+rVV10 of a compound with moments on an open d shell can be several times too narrow.", "r²SCAN+rVV10 can choose the wrong magnetic order, or give one to a crystal that really has none."], "values": {"formation_energy_eV_per_atom": -0.427, "energy_above_hull_meV_per_atom": 190, "cohesive_energy_eV_per_atom": 5.66, "band_gap_eV": 1.08, "gap_is_direct": false, "least_direct_gap_eV": 1.12, "density_g_per_cm3": 2.23, "volume_Å3_per_atom": 9.69, "magnetic_order": "antiferromagnetic", "kind_of_order_is_decided_in_this_method": true, "net_moment_μB_per_formula_unit": 0.0, "covalent_groups_of_non_metals_per_formula_unit": {"C9H4N2O4": 1}, "dimensions_of_bonding": 2, "is_polar": false, "nearest_neighbours_Å": {"N–H": 1.03, "C–H": 1.08, "C–O": 1.23, "C–N": 1.33, "C–C": 1.39, "Fe–O": 2.03}, "neighbours": {"Fe": "4 O at 2.03 to 2.10 Å and 1 N at 2.07 Å", "C1": "1 H at 1.08 Å and 2 N at 1.33 and 1.34 Å (N–C–N 113°)", "C2 and C3": "2 O at 1.23 to 1.32 Å (122 to 123° apart) and 1 C at 1.49 Å", "C4 and C6": "3 C at 1.39 to 1.49 Å", "C5 and C7": "2 C at 1.39 to 1.41 Å and 1 N at 1.37 to 1.39 Å", "C8 and C9": "1 H at 1.08 Å and 2 C at 1.39 Å (C–C–C 117 to 118°)", "O1": "1 C at 1.32 Å and 2 Fe at 2.07 and 2.10 Å", "O2 and O4": "1 C at 1.26 to 1.27 Å and 1 Fe at 2.03 to 2.09 Å (C–O–Fe 119°)", "O3": "1 C at 1.23 Å", "N1": "2 C at 1.33 and 1.39 Å (105° apart) and 1 Fe at 2.07 Å", "N2": "1 H at 1.03 Å and 2 C at 1.34 and 1.37 Å (C–N–C 108°)", "H1, H3 and H4": "1 C at 1.08 Å", "H2": "1 N at 1.03 Å, facing 1 O at 1.76 Å (N–H···O 170°)"}, "shortest_distances_of_other_pairs_Å": {"Fe–Fe": 3.62}, "lowest_mixture_of_other_formulas": [{"formula": "C", "share_of_atoms": 0.4}, {"formula": "NH4HCO3", "space_group": "Pccn", "share_of_atoms": 0.375, "formation_energy_eV_per_atom": -0.965, "structure_is_from": "the Materials Project"}, {"formula": "Fe2O3", "space_group": "R-3c", "share_of_atoms": 0.125, "formation_energy_eV_per_atom": -1.735, "structure_is_from": "the Materials Project"}, {"formula": "N2", "space_group": "P4_2/mnm", "share_of_atoms": 0.05, "formation_energy_eV_per_atom": -0.047, "structure_is_from": "the Materials Project"}, {"formula": "C3H3O3N3", "space_group": "C2/c", "share_of_atoms": 0.05, "formation_energy_eV_per_atom": -0.711, "structure_is_from": "the Materials Project"}], "energy_above_that_mixture_meV_per_atom": 190}, "structure": {"cell": {"a": 9.969, "b": 5.958, "c": 15.382, "beta": 121.98}, "sites": [["Fe", "4e", 0.0743, 0.2196, 0.3287], ["C", "4e", 0.1359, 0.5979, 0.4716], ["C", "4e", 0.1861, 0.0605, 0.7029], ["C", "4e", 0.2514, 0.6292, 0.8068], ["C", "4e", 0.3486, 0.0054, 0.79], ["C", "4e", 0.354, 0.0898, 0.0413], ["C", "4e", 0.378, 0.6984, 0.3444], ["C", "4e", 0.3839, 0.61, 0.5979], ["C", "4e", 0.4684, 0.1605, 0.8169], ["C", "4e", 0.4732, 0.2472, 0.0711], ["O", "4e", 0.0729, 0.0651, 0.7228], ["O", "4e", 0.1414, 0.6308, 0.713], ["O", "4e", 0.1618, 0.1034, 0.6175], ["O", "4e", 0.261, 0.0138, 0.3706], ["N", "4e", 0.1965, 0.0915, 0.9618], ["N", "4e", 0.2429, 0.7237, 0.5507], ["H", "4e", 0.0145, 0.6501, 0.4228], ["H", "4e", 0.2194, 0.6257, 0.0726], ["H", "4e", 0.4458, 0.1848, 0.2741], ["H", "4e", 0.45, 0.0951, 0.5309]], "relaxed_in": "r²SCAN+rVV10", "before_relaxation": {"source": "a measured one from the Crystallography Open Database", "space_group": "P2_1/c", "cell": {"a": 10.176, "b": 5.964, "c": 15.8, "beta": 123.19}, "sites": [["Fe", "4e", 0.0758, 0.2178, 0.3283], ["C", "4e", 0.1379, 0.5944, 0.4736], ["C", "4e", 0.1856, 0.0597, 0.7034], ["C", "4e", 0.2511, 0.6304, 0.8088], ["C", "4e", 0.3487, 0.0035, 0.7901], ["C", "4e", 0.355, 0.0903, 0.0424], ["C", "4e", 0.3781, 0.6975, 0.3451], ["C", "4e", 0.3839, 0.6057, 0.5994], ["C", "4e", 0.4687, 0.1563, 0.8162], ["C", "4e", 0.4741, 0.2459, 0.0709], ["O", "4e", 0.0752, 0.0683, 0.7233], ["O", "4e", 0.1402, 0.6288, 0.7162], ["O", "4e", 0.1585, 0.0953, 0.6189], ["O", "4e", 0.2621, 0.0072, 0.373], ["N", "4e", 0.1971, 0.0924, 0.9621], ["N", "4e", 0.242, 0.7169, 0.5526], ["H", "4e", 0.062, 0.627, 0.441], ["H", "4e", 0.2242, 0.6574, 0.0712], ["H", "4e", 0.453, 0.21, 0.279], ["H", "4e", 0.458, 0.14, 0.537]]}}, "measured": ["The calculation began from the structure of COD 7217631 (Li et al., CrystEngComm, 2014, doi:10.1039/C4CE01414F)."], "notes_on_the_results": {"notes": ["DFT reaches this structure both by itself and after a learned potential has taken the relaxation's first steps. No distortion of lower symmetry was looked for, except any that an order of spins or orbitals brings, so the crystal may be unstable against one.", "Through its 4 O and 1 N, Fe shares corners with 2 Fe (Fe–O–Fe 121°). That count leaves out C.", "The strongest bonds, judged by their lengths, form layers, and the shortest contact between those is O–H at 1.76 Å. Between atoms other than H it is O–N at 2.78 Å.", "The band gap is indirect, from the zone-boundary point k = (0.5, 0, 0) to the zone-boundary point k = (0, 0.5, 0). The least direct gap lies at the zone-boundary point k = (0, 0.5, 0). Here k is in the reciprocal axes of the conventional cell."]}, "run_times": {"relaxation_and_ground_state": ["The learned potential PET-OMat, first guess at the structure, which DFT may not use (80 atoms): 93 s on 4 vCPUs (AMD EPYC).", "r²SCAN+rVV10 single point, 17 runs: from 8 s (80 atoms, 8 k-points, light settings) to 43 s (160 atoms, 4 k-points, spin-polarised, light settings) on 16 vCPUs, summing to 7.0 min.", "r²SCAN+rVV10 relaxation, 8 runs (80 atoms, spin-polarised): from 19 s (12 k-points, 2 steps) to 4.5 min (60 k-points, 7 steps) on 16 vCPUs (AMD EPYC), summing to 13 min.", "r²SCAN+rVV10 single point with band energies, 2 runs (80 atoms, 60 k-points, spin-polarised): 2.1 min (bands at 21 k-points) and 3.0 min (bands at 44 k-points) on 16 vCPUs (AMD EPYC).", "Together these used 6.9 vCPU-hours."]}}